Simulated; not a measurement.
{"formula": "Y6Si2SbTe3", "space_group": "C2/m", "property": "Mössbauer parameters", "of": {"nucleus": "121Sb"}, "method": {"name": "r²SCAN+rVV10", "program": "dft", "known_error": "In our tests its isomer shifts missed 16 measured ones by 0.5 mm/s on average, and its quadrupole couplings missed 83 measured ones of various elements, three of them Sb's, by 10% in the median."}, "notes": ["The parameters are for atoms at rest. Velocities are for the γ ray of 37.13 keV. The coupling is eQVzz, for the ground level's tabulated quadrupole moment Q of −543 mb (Stone, IAEA, INDC(NDS)-0833, 2021).", "The isomer shift is against InSb, from the density at the nucleus by a straight line that is fitted to the measured shifts of 16 sites. In our tests that line put InSb itself at +0.47 mm/s, and not at zero. How well it ranks similar crystals hasn't been tested.", "Spin–orbit coupling is left out, which can move the gradients at and beside Sb and Te. In our tests it moved some heavy elements' by next to nothing, and Bi's in Bi₂Se₃ by over half.", "Where the asymmetry is near 1, the signs and Vzz's axis say little."], "structure": {"cell": {"a": 18.787, "b": 4.261, "c": 8.646, "beta": 104}, "sites": [["Y", "4i", 0.1676, 0, 0.1101], ["Y", "4i", 0.1744, 0, 0.5671], ["Y", "4i", 0.4882, 0, 0.7492], ["Si", "4i", 0.3322, 0, 0.6646], ["Sb", "2a", 0, 0, 0], ["Te", "2c", 0, 0, 0.5], ["Te", "4i", 0.3369, 0, 0.166]], "relaxed_in": "r²SCAN+rVV10", "starting_structure": "a calculated one from the Alexandria database"}, "values": {"sites": {"Sb": {"isomer_shift_mm_per_s": 1.59, "quadrupole_coupling_mm_per_s": -0.65, "Vzz_1e21_V_per_m2": 1.49, "asymmetry": 0.86, "Vzz_axis": "at 64° to its shortest bond (to Y)"}}}, "ground_state": {"method": "r²SCAN+rVV10", "program": "dft", "energy_above_hull_meV_per_atom": 4, "magnetic_order": "none"}, "notes_on_the_results": {"notes": ["By Löwdin's projections, Sb's valence shell holds 1.50 s and 4.01 p electrons, of which the p orbital along the axis of Vzz holds 1.35 electrons, and the two across it 1.33 each on average. These counts move charge from anions to cations, so they compare only between sites with like neighbours, and to about 0.03 electron. In our tests an imbalance of under 0.2 electron followed the gradient poorly. In a few test crystals an s electron was worth about −19 mm/s of shift, and a p electron +1."]}, "run_times": {"this_property": ["r²SCAN+rVV10 single point with electric field gradients, 2 runs (12 atoms): 15 s (288 k-points) and 27 s (600 k-points) on 16 vCPUs (AMD EPYC).", "r²SCAN+rVV10 single point (12 atoms, 288 k-points): 24 s on 16 vCPUs (AMD EPYC).", "Together these used 18 vCPU-minutes."]}}